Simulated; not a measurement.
{"formula": "C3H10ClN3S", "space_group": "P-1", "property": "relaxed structure and formation energy", "method": {"name": "r²SCAN+rVV10", "program": "dft", "known_error": "On molecular and organic crystals with hydrogen in our tests, none with a Hubbard U, it put 14 formation energies 0.1 eV per atom below their measured enthalpies, and made volumes 5% too small, on average. Its competing phases and elements may have used any of our builds. Put on one zero, their energies agreed within 0.13 meV per atom in nine of ten, but about one magnetic run in fifty ended in another state."}, "notes": ["The hull is built from a list of measured and predicted phases of these elements, in the same method. Most of those were relaxed by a learned potential and then loosely by DFT, which in a few left the potential's cell as it was.", "The formation energy leaves out zero-point energy, which matters with so much hydrogen, and in our tests those of compounds rich in N–H bonds lay 0.06 to 0.19 eV per atom below their measured enthalpies.", "The cohesive energy is relative to free atoms, and not to free molecules.", "An organic compound can lie far above the hull and still keep, since its bonds change only over high barriers.", "The groups are judged by their atoms' distances, and leave out bonds to metals.", "A label such as C1 counts that element's sites, in the structure's order.", "The formation energy is relative to graphite, H₂ molecules, N₂ molecules, orthorhombic S₈ and Cl₂ molecules.", "Our list of phases has no other structure of this formula, so none was compared.", "In a crystal of molecules, the gap in r²SCAN+rVV10 was typically 35 to 45% narrower than by G₀W₀ in our tests."], "structure": {"cell": {"a": 6.231, "b": 6.228, "c": 8.998, "alpha": 90.98, "beta": 91.37, "gamma": 94.42}, "sites": [["C", "2i", 0.0413, 0.2679, 0.3845], ["C", "2i", 0.1489, 0.7705, 0.229], ["C", "2i", 0.3579, 0.8186, 0.3152], ["H", "2i", 0.0417, 0.8965, 0.2526], ["H", "2i", 0.0278, 0.7486, 0.0125], ["H", "2i", 0.0676, 0.6162, 0.2582], ["H", "2i", 0.2533, 0.9111, 0.0317], ["H", "2i", 0.2651, 0.6418, 0.031], ["H", "2i", 0.3227, 0.8456, 0.4318], ["H", "2i", 0.3756, 0.3367, 0.6107], ["H", "2i", 0.4474, 0.9623, 0.2751], ["H", "2i", 0.4164, 0.4941, 0.3332], ["H", "2i", 0.4316, 0.3751, 0.7945], ["N", "2i", 0.1783, 0.7669, 0.0654], ["N", "2i", 0.2107, 0.295, 0.4461], ["N", "2i", 0.4991, 0.3621, 0.6915], ["S", "2i", 0.189, 0.7673, 0.7049], ["Cl", "2i", 0.3142, 0.2697, 0.0243]], "relaxed_in": "r²SCAN+rVV10", "before_relaxation": {"source": "a measured one from the Crystallography Open Database", "space_group": "P-1", "cell": {"a": 6.273, "b": 6.346, "c": 9.175, "alpha": 92.44, "beta": 92.19, "gamma": 94.34}, "sites": [["C", "2i", 0.0437, 0.2639, 0.3832], ["C", "2i", 0.1584, 0.7582, 0.2261], ["C", "2i", 0.362, 0.8025, 0.3181], ["H", "2i", 0.0551, 0.8551, 0.2576], ["H", "2i", 0.0652, 0.7519, 0.0189], ["H", "2i", 0.0993, 0.6156, 0.2418], ["H", "2i", 0.241, 0.9112, 0.0527], ["H", "2i", 0.2822, 0.6891, 0.0381], ["H", "2i", 0.3267, 0.8189, 0.4197], ["H", "2i", 0.3717, 0.3334, 0.6412], ["H", "2i", 0.4335, 0.9349, 0.2905], ["H", "2i", 0.4475, 0.5115, 0.3299], ["H", "2i", 0.4538, 0.3812, 0.7901], ["N", "2i", 0.1898, 0.7797, 0.0682], ["N", "2i", 0.2076, 0.2976, 0.4454], ["N", "2i", 0.4891, 0.3671, 0.6974], ["S", "2i", 0.1852, 0.7813, 0.7085], ["Cl", "2i", 0.3091, 0.2753, 0.0232]]}}, "values": {"formation_energy_eV_per_atom": -0.306, "energy_above_hull_meV_per_atom": 106, "cohesive_energy_eV_per_atom": 3.93, "band_gap_eV": 5.0, "gap_is_direct": false, "least_direct_gap_eV": 5.08, "density_g_per_cm3": 1.49, "volume_Å3_per_atom": 9.67, "magnetic_order": "none", "covalent_groups_of_non_metals_per_formula_unit": {"CNS": 1, "C2H10N2": 1}, "dimensions_of_bonding": 0, "is_polar": false, "nearest_neighbours_Å": {"H–N": 1.03, "C–H": 1.09, "C–N": 1.18, "C–S": 1.63, "H–Cl": 2.14}, "neighbours": {"C1": "1 N at 1.18 Å and 1 S at 1.63 Å (N–C–S 178°)", "C2 and C3": "2 H at 1.09 Å (108° apart), 1 N at 1.49 Å and 1 C at 1.51 Å (N–C–C 113°)", "H1, H3, H6 and H8": "1 C at 1.09 Å", "H2 and H4": "1 N at 1.03 to 1.04 Å, facing 1 Cl at 2.14 to 2.24 Å (N–H···Cl 156 to 161°)", "H5 and H10": "1 N at 1.03 Å, facing 1 Cl at 2.30 to 2.36 Å (N–H···Cl 150 to 158°)", "H7": "1 N at 1.05 Å, facing 1 N at 1.79 Å (N–H···N 168°)", "H9": "1 N at 1.03 Å, facing 1 N at 2.02 Å (N–H···N 156°)", "N1 and N3": "3 H at 1.03 to 1.05 Å and 1 C at 1.49 Å", "N2": "1 C at 1.18 Å", "S": "1 C at 1.63 Å", "Cl": "1 H at 2.14 Å"}, "lowest_mixture_of_other_formulas": [{"formula": "(NH4)2S", "space_group": "Fm-3m", "share_of_atoms": 0.356, "formation_energy_eV_per_atom": -0.377, "structure_is_from": "OQMD"}, {"formula": "NH4Cl", "space_group": "P-43m", "share_of_atoms": 0.333, "formation_energy_eV_per_atom": -0.706, "structure_is_from": "the Materials Project"}, {"formula": "C", "share_of_atoms": 0.148}, {"formula": "C3H6N6", "space_group": "P2_1/c", "share_of_atoms": 0.093, "formation_energy_eV_per_atom": -0.23}, {"formula": "(NH4)2S5", "space_group": "P2_1/c", "share_of_atoms": 0.069, "formation_energy_eV_per_atom": -0.3, "structure_is_from": "the Materials Project"}], "energy_above_that_mixture_meV_per_atom": 106}, "measured": ["Measured at an unlisted temperature: a = 6.273 Å, b = 6.346 Å, c = 9.175 Å, α = 92.44°, β = 92.19° and γ = 94.34° (Karoui et al., Acta Crystallographica E, 2013; COD 2237791). The relaxed volume is 4.3% smaller. In the measured cell, the relaxed fractional coordinates put every atom but H within 0.12 Å of its measured place, and every H within 0.32 Å. A measured place of H is often rough, above all where it was found with X-rays, which hardly see H and put it too near the atom that it is bonded to.", "Measured: volume 10.10 Å³/atom (293 K, diffraction)."], "notes_on_the_results": {"notes": ["DFT reaches this structure both by itself and after a learned potential has taken the relaxation's first steps. No distortion of lower symmetry was looked for, except any that an order of spins or orbitals brings, so the crystal may be unstable against one.", "The strongest bonds, judged by their lengths, form separate C₂H₁₀N₂ and SCN groups and single Cl atoms, and the shortest contact between those is H–N at 1.79 Å. Between atoms other than H it is N–N at 2.82 Å.", "The relaxed crystal is itself among the listed phases, and the Materials Project or the COD lists a sample in its space group.", "No moments survive from a start with parallel spins.", "The band gap is indirect, from the zone-boundary point k = (0.5, −0.5, 0) to the zone-boundary point k = (0, 0.5, −0.5). The least direct gap lies at a point near k = (0.41, 0.22, −0.51). Here k is in the reciprocal axes of the conventional cell."]}, "run_times": {"relaxation_and_ground_state": ["The learned potential PET-MAD, first guess at the structure, which DFT may not use (36 atoms): 23 s on 4 vCPUs (Intel Xeon).", "r²SCAN+rVV10 single point, 2 runs (36 atoms, spin-polarised): 6 s (30 k-points) and 8 s (32 k-points) on 16 vCPUs (AMD EPYC).", "r²SCAN+rVV10 relaxation, 3 runs (36 atoms): from 8 s (108 k-points, 2 steps) to 25 s (18 k-points, 8 steps) on 16 vCPUs (AMD EPYC), summing to 56 s.", "r²SCAN+rVV10 relaxation (36 atoms, 32 k-points, 10 steps): 6 s on one H100 GPU.", "r²SCAN+rVV10 single point with band energies (36 atoms, 32 k-points, bands at 124 k-points): 22 s on 16 vCPUs (AMD EPYC).", "r²SCAN+rVV10 single point with band energies (36 atoms, 32 k-points, bands at 60 k-points): 3 s on one H100 GPU.", "Together these used 26 vCPU-minutes and 9 s of an H100."]}}